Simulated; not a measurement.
{"formula": "Pb5ZrTi4O15", "space_group": "Cmm2", "property": "point defect", "of": {"defect": "Nb on Ti's site", "site": ["Ti", "4e", 0, 0.1025, 0.4478]}, "method": {"name": "HSE06 supercell at one k-point, with the atoms held where r²SCAN left them after a search in PBEsol, and corrected for its size", "program": "VASP 6.6.1, with our DFT code for the band gap and the permittivities, and pydefect 0.10.1 for the correction"}, "notes": ["Charges from +1 to −1 were calculated, in a supercell of 100 atoms whose images lie 10.4 Å apart. There, at one mean-value k-point, away from Γ, VASP relaxed eleven defect structures with PBEsol, and then, with r²SCAN, the best at each charge that the defect held. A relaxation stops, often at its first step in the second functional, once it is predicted to gain under 4 meV more in the first or 8 meV in the second, and that gain is counted. One that runs out of steps may have up to 50 meV left. The size correction (after Kumagai and Oba) uses a static permittivity of 19 to 84 by axis. Of two sites it is on the one that is lowest at a charge of +1, by 0.01 eV in PBEsol. Its other charges were started only there, and on another site its levels may differ.", "Only the nearest neighbours are listed, so longer bonds may be left out.", "In such a compound of Pb and Ti, HSE06's gap may be too wide as well as too narrow, and the levels' depths err with it.", "The remaining notes are on the crystal's structure and ground state.", "The gap in r²SCAN is typically 20 to 30% too narrow, by our tests."], "caution": "Some of these results are doubtful; see the notes after them.", "structure": {"cell": {"a": 5.526, "b": 27.645, "c": 4.381}, "sites": [["Pb", "2a", 0, 0, 0], ["Pb", "4e", 0, 0.2004, -0.0056], ["Pb", "4e", 0, 0.3974, 0.9962], ["Zr", "2b", 0, 0.5, 0.4433], ["Ti", "4e", 0, 0.1025, 0.4478], ["Ti", "4e", 0, 0.2991, 0.4461], ["O", "2b", 0, 0.5, 0.8924], ["O", "4c", 0.25, 0.25, 0.3507], ["O", "4e", 0, 0.103, 0.8459], ["O", "4e", 0, 0.2997, 0.8443], ["O", "8f", 0.2403, 0.0529, 0.3517], ["O", "8f", 0.2484, 0.3485, 0.3477]], "relaxed_in": "r²SCAN", "starting_structure": "a calculated one from the Materials Project"}, "values": {"host_band_gap_eV": 3.21, "stable_charges": [1, 0], "further_charges_may_be_stable": true, "transition_levels": [{"charges": "+1/0", "above_valence_band_eV": 3.1, "below_conduction_band_eV": 0.11}]}, "ground_state": {"method": "r²SCAN", "program": "our DFT code", "energy_above_hull_meV_per_atom": 10, "magnetic_order": "none"}, "notes_on_the_results": {"notes": ["VASP then ran HSE06 on two of the defect's structures and on the perfect cell, with the atoms held. Those are the states that were stable in r²SCAN or might become so, with any other spin that lay lowest in PBEsol but that neither of the two could hold, and the hybrid hasn't tested any other charge. The valence-band top is the perfect cell's highest level, moved by r²SCAN's step from its k-point to the true top, and the gap of 3.2 eV is HSE06's by our DFT code. These values leave out spin–orbit coupling, which narrows the ground state's gap by 0.03 eV.", "As the Fermi level rises through the gap, the defect's charge goes from +1 to 0. (+1/0) lies 3.10 eV above the valence-band top and 0.11 eV below the conduction-band bottom. No negative state was found to be stable in the gap (but no starting structure put a second electron into the first one's distortion).", "Counting from the valence-band top, the study from r²SCAN's energies, in the same gap, has (+1/0) at 3.08 eV. That study's energy at a charge of 0 isn't plain r²SCAN's, whose self-interaction tends to spread a carrier. The trapped electron's energy is taken from its orbital, as calculated in the same structure without that carrier. Not all of that study's levels are settled.", "At a charge of +1, it has 5 O at 1.84 to 2.00 Å, where Ti had 5 O at 1.74 to 1.99 Å. At a charge of 0, with one unpaired electron and 50% of the atoms' spin on one Ti, it has 5 O at 1.84 to 2.01 Å, where Ti had 5 O at 1.74 to 1.99 Å.", "At a charge of 0, HSE06 leaves a force of 0.8 eV/Å, net of any in the perfect cell, on an atom, so that state might gain up to some tenths of an eV by relaxing.", "Where Nb has a partly filled d or f shell, its levels are less sure, since its structures and spins come from semilocal functionals, and a hybrid too can misplace such a shell. At a charge of −1 the extra electrons spread widely from each of the search's usual starting structures that settled in PBEsol, whose conduction band lies too low. So four distorted starting structures were relaxed again at a k-point where that band lies 0.21 eV higher. None gave a settled structure with those electrons localised in the gap. A DX centre isn't ruled out."], "on_the_method": {"known_error": "Twenty donors' levels were 0.13 eV from measured ones on average, but the eight deeper than 0.1 eV were 0.3 off and the worst 1.2."}}, "run_times": {"this_property": ["Our DFT code, r²SCAN single point (25 atoms, 30 k-points): 22 s on 4 vCPUs (AMD EPYC).", "Our DFT code, HSE06 single point with band energies (25 atoms, 30 k-points, bands at 4 k-points): 4.1 min on 16 vCPUs (AMD EPYC).", "Our DFT code, r²SCAN single point with band energies (25 atoms, 72 k-points, bands at 4 k-points): 44 s on 4 vCPUs (AMD EPYC).", "Our DFT code, r²SCAN DFPT Γ-point phonons, permittivity and Born charges with their ground state (25 atoms, 30 k-points, further k-points of its own for the field's response): 2.4 min on 16 vCPUs (AMD EPYC).", "Our DFT code, r²SCAN DFPT Γ-point phonons with their ground state (25 atoms, 100 k-points): 3.1 min on 16 vCPUs (AMD EPYC).", "pydefect, finite-size charge corrections, 19 runs: 2 to 6 s each on 4 vCPUs, summing to 59 s.", "Its runs, timed or not, include those on the perfect crystal, and the semilocal search for the defect's structures."]}}